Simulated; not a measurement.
{"series": "Binding of L, with a charge of −1, to give Y(III) with 3 × L, at a net charge of 0", "what_changes": "the ligand L", "about": "These values are gathered from the members' own records, and the series may have further members that aren't given here. A pair of members is compared in the methods that have both. The methods disagree on it if two put it in opposite orders, each by more than any stated margin, and it's otherwise too close to tell if one is within that margin. Signs are counted likewise. A percentage is null where the mean size is within the margin. Agreement between methods doesn't show that they're right.", "quantities": [{"quantity": "log₁₀ K of binding, with 12 outer waters", "methods_and_checks": ["Single points in def2-TZVPD and SMD water, with any CCSD(T) in a local approximation (DLPNO) and near its basis limit, on B3LYP-D4's structures and vibrations of the lowest forms that a learned potential proposed, at 25 °C. Any CCSD(T) has ωB97M-V's outer waters. All methods share their arrangements, which scatter by about 6 kJ/mol a solute, so small differences between members may be chance. Against 553 binding constants that were measured, or follow from measured constants, ωB97M-V's values with 12 outer waters were 2.5 powers of ten off on average (50% of their mean size), with a mean error of +1.8. The other methods' average misses were: PBE0-D3(BJ) 3.3, r²SCAN-D4 2.9, CCSD(T) 2.5 (on 131). Between like-charged cases that differ only in the ion or the ligand, the 2741 changes were off by 67% of their measured mean size, and 92% of the 1754 of a power of ten or more had the right sign. Within one oxidation state, the 2708 changes were off by 67% of their measured mean size, and 92% of the 1736 of a power of ten or more had the right sign. The check of ωB97M-V, whose marks were 2 powers of ten, 50% and 85%, was missed."], "members": [{"member": "fluoride, as F⁻", "note": "[YF₂(H₂O)₆]⁺ + F⁻ ⇌ [YF₃(H₂O)₄] + 2 H₂O.", "ωB97M-V": 1.3, "PBE0-D3(BJ)": 3.9, "r²SCAN-D4": 2.1, "CCSD(T)": 3.3}, {"member": "peroxide, as HO₂⁻", "note": "[Y(HO₂)₂(H₂O)₅]⁺ + HO₂⁻ ⇌ [Y(HO₂)₃(H₂O)₃] + 2 H₂O.", "ωB97M-V": 5.5, "PBE0-D3(BJ)": 5.9, "r²SCAN-D4": 5.3, "CCSD(T)": 6.8}], "agreement": {"margin": 0.5, "all methods": {"on_each_member's_sign": {"agree": 2, "disagree": 0}, "on_each_pair's_order": {"agree": 1, "disagree": 0}}, "PBE0-D3(BJ) against ωB97M-V": {"on_each_member's_sign": {"agree": 2, "disagree": 0}, "on_each_pair's_order": {"agree": 1, "disagree": 0}, "mean_difference": 1.5, "mean_absolute_difference_as_percent_of_the_mean_size": 44.1, "mean_absolute_difference_in_changes_between_members_as_percent_of_their_mean_size": 52.4}, "r²SCAN-D4 against ωB97M-V": {"on_each_member's_sign": {"agree": 2, "disagree": 0}, "on_each_pair's_order": {"agree": 1, "disagree": 0}, "mean_difference": 0.3, "mean_absolute_difference_as_percent_of_the_mean_size": 14.7, "mean_absolute_difference_in_changes_between_members_as_percent_of_their_mean_size": 23.8}, "CCSD(T) against ωB97M-V": {"on_each_member's_sign": {"agree": 2, "disagree": 0}, "on_each_pair's_order": {"agree": 1, "disagree": 0}, "mean_difference": 1.65, "mean_absolute_difference_as_percent_of_the_mean_size": 48.5, "mean_absolute_difference_in_changes_between_members_as_percent_of_their_mean_size": 16.7}}}, {"quantity": "log₁₀ K of binding, with no outer waters", "methods_and_checks": ["Single points in def2-TZVPD and SMD water, with any CCSD(T) in a local approximation (DLPNO) and near its basis limit, on B3LYP-D4's structures and vibrations of the lowest forms that a learned potential proposed, at 25 °C. Each species' form was chosen by ωB97M-V, allowing for outer waters, and so needn't be its lowest without them, or in another method. Against 553 binding constants that were measured, or follow from measured constants, ωB97M-V's values with no outer waters were 9.3 powers of ten off on average (185% of their mean size), with a mean error of +9.3. The other methods' average misses were: PBE0-D3(BJ) 10.0, r²SCAN-D4 10.1, LC-ωPBE-D3(BJ) 10.4, CCSD(T) 9.1 (on 188). Between like-charged cases that differ only in the ion or the ligand, the 2741 changes were off by 121% of their measured mean size, and 93% of the 1754 of a power of ten or more had the right sign. Within one oxidation state, the 2708 changes were off by 120% of their measured mean size, and 93% of the 1736 of a power of ten or more had the right sign. The check of ωB97M-V, whose marks were 2 powers of ten, 50% and 85%, was missed."], "members": [{"member": "fluoride, as F⁻", "note": "[YF₂(H₂O)₆]⁺ + F⁻ ⇌ [YF₃(H₂O)₄] + 2 H₂O.", "ωB97M-V": 14.8, "PBE0-D3(BJ)": 15.8, "r²SCAN-D4": 15.7, "LC-ωPBE-D3(BJ)": 15.2, "CCSD(T)": 16.8}, {"member": "peroxide, as HO₂⁻", "note": "[Y(HO₂)₂(H₂O)₅]⁺ + HO₂⁻ ⇌ [Y(HO₂)₃(H₂O)₃] + 2 H₂O.", "ωB97M-V": 12.3, "PBE0-D3(BJ)": 12.8, "r²SCAN-D4": 13.1, "LC-ωPBE-D3(BJ)": 12.7, "CCSD(T)": 13.6}], "agreement": {"margin": 0.5, "all methods": {"on_each_member's_sign": {"agree": 2, "disagree": 0}, "on_each_pair's_order": {"agree": 1, "disagree": 0}}, "PBE0-D3(BJ) against ωB97M-V": {"on_each_member's_sign": {"agree": 2, "disagree": 0}, "on_each_pair's_order": {"agree": 1, "disagree": 0}, "mean_difference": 0.75, "mean_absolute_difference_as_percent_of_the_mean_size": 5.5, "mean_absolute_difference_in_changes_between_members_as_percent_of_their_mean_size": 20.0}, "r²SCAN-D4 against ωB97M-V": {"on_each_member's_sign": {"agree": 2, "disagree": 0}, "on_each_pair's_order": {"agree": 1, "disagree": 0}, "mean_difference": 0.85, "mean_absolute_difference_as_percent_of_the_mean_size": 6.3, "mean_absolute_difference_in_changes_between_members_as_percent_of_their_mean_size": 4.0}, "LC-ωPBE-D3(BJ) against ωB97M-V": {"on_each_member's_sign": {"agree": 2, "disagree": 0}, "on_each_pair's_order": {"agree": 1, "disagree": 0}, "mean_difference": 0.4, "mean_absolute_difference_as_percent_of_the_mean_size": 3.0, "mean_absolute_difference_in_changes_between_members_as_percent_of_their_mean_size": 0.0}, "CCSD(T) against ωB97M-V": {"on_each_member's_sign": {"agree": 2, "disagree": 0}, "on_each_pair's_order": {"agree": 1, "disagree": 0}, "mean_difference": 1.65, "mean_absolute_difference_as_percent_of_the_mean_size": 12.2, "mean_absolute_difference_in_changes_between_members_as_percent_of_their_mean_size": 28.0}}}, {"quantity": "the product's shortest bond from the centre to that ligand, in Å", "methods_and_checks": ["B3LYP-D4 in C-PCM water, with no outer waters. Each species' form was chosen by ωB97M-V, allowing for outer waters, and so needn't be its lowest without them, or in another method."], "members": [{"member": "fluoride, as F⁻", "note": "In [YF₃(H₂O)₄].", "B3LYP-D4": 2.129}, {"member": "peroxide, as HO₂⁻", "note": "In [Y(HO₂)₃(H₂O)₃].", "B3LYP-D4": 2.254}]}]}